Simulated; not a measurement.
{"formula": "In2Hf3S6", "space_group": "C2/m", "property": "band gap", "method": {"name": "HSE06, without phonons or spin–orbit coupling, but for the values that name the coupling", "program": "dft", "known_error": "In our tests HSE06 closed several narrow gaps, of up to 0.3 eV, and an optical one of 0.75 eV. A zero can also be false where the real crystal has a lower symmetry."}, "notes": ["The calculation keeps the crystal's symmetry, so it could miss a gap that needs orbitals or charges to order, or atoms to pair."], "caution": "The crystal's structure or ground state is in some doubt; see the notes after the results.", "structure": {"cell": {"a": 6.203, "b": 10.811, "c": 9.348, "beta": 117.36}, "sites": [["In", "4g", 0, 0.2184, 0], ["Hf", "2c", 0, 0, 0.5], ["Hf", "4h", 0, 0.3352, 0.5], ["S", "4i", 0.2074, 0, 0.3195], ["S", "8j", 0.2888, 0.1667, 0.6783]], "relaxed_in": "r²SCAN", "starting_structure": "a calculated one from the Alexandria database"}, "values": {"band_gap_eV": 0.0, "band_gap_with_spin_orbit_eV": 0.0}, "ground_state": {"method": "r²SCAN", "program": "dft", "energy_above_hull_meV_per_atom": 54, "band_gap_eV": 0.0, "band_gap_with_spin_orbit_eV": 0.0, "magnetic_order": "none"}, "notes_on_the_results": {"notes": ["When HSE06 is made self-consistent with spin–orbit coupling, there is still no gap.", "The remaining notes are on the crystal's structure and ground state.", "The crystal's relaxation moved far from the starting structure."]}, "run_times": {"this_property": ["HSE06 single point with band energies (11 atoms, 75 k-points, bands at 11 k-points): 58 s on 16 vCPUs (Intel Xeon).", "r²SCAN+SOC single point with band energies (11 atoms, 96 k-points, with a search for the band edges over many further k-points): 47 s on 16 vCPUs (Intel Xeon).", "HSE06+SOC single point with band energies (11 atoms, 75 k-points, bands at 3 k-points): 7.8 min on 32 vCPUs (Intel Xeon).", "Together these used 4.6 vCPU-hours."]}}